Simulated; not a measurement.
{"formula": "ZnGa8", "space_group": "I4/mmm", "property": "Bader charges", "method": {"name": "r²SCAN, with Bader's analysis of the density", "program": "our DFT code", "known_error": "In our tests on over 100 crystals, our DFT code's and VASP's mean charges of an element differed by 0.01 e in the median, and by about 0.3 e at most, in perchlorates, where our DFT code's match a calculation with all the electrons."}, "notes": ["A Bader charge is not an oxidation state: in a salt it's usually smaller, and in an alloy it also counts how the atoms share the space.", "Our own script averages the atoms' charges, and gives any maximum of the density on a bond between two like atoms of a non-metal or metalloid to those atoms.", "Electrons between the atoms, as in an electride, count as an atom's unless the density has a maximum there."], "caution": "The crystal's structure or ground state is in some doubt; see the notes after the results.", "structure": {"cell": {"a": 10.981, "c": 2.665}, "sites": [["Zn", "2a", 0, 0, 0], ["Ga", "8h", 0.3365, 0.3365, 0], ["Ga", "8i", 0.3314, 0, 0]], "relaxed_in": "r²SCAN", "starting_structure": "a calculated one from the Alexandria database"}, "values": {"mean_charges_e": {"Zn": 0.04, "Ga": -0.01}, "mean_basin_volumes_Å3": {"Zn": 16.1, "Ga": 18.1}}, "ground_state": {"method": "r²SCAN", "program": "our DFT code", "energy_above_hull_meV_per_atom": 149, "magnetic_order": "none"}, "notes_on_the_results": {"notes": ["The remaining notes are on the crystal's structure and ground state.", "The crystal's relaxation moved far from the starting structure.", "Another structure of this formula, one from Alexandria in space group I4/mmm too but with its atoms arranged differently, lies 10 meV per atom below the crystal."]}, "run_times": {"this_property": ["Our DFT code, r²SCAN single point with Bader charges (9 atoms, 648 k-points): 17 s on 4 vCPUs (Intel Xeon)."]}}